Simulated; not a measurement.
{"formula": "WN2", "space_group": "Fd-3m", "property": "point defect", "of": {"defect": "N vacancy"}, "method": {"name": "HSE06 supercell at one k-point, with the atoms held where r²SCAN left them after a search in PBEsol, and corrected for its size", "program": "VASP 6.6.1, with our DFT code for the band gap and the permittivities, and pydefect 0.10.1 for the correction", "known_error": "Seven anion vacancies' levels were 0.5 eV from measured ones on average."}, "notes": ["Charges from +3 to −1 were calculated, in a supercell of 48 atoms whose images lie 12.0 Å apart. There, at one mean-value k-point, away from Γ, VASP relaxed nine defect structures with PBEsol, and then, with r²SCAN, the best at each charge that the defect held. A relaxation stops, often at its first step in the second functional, once it is predicted to gain under 4 meV more in the first or 8 meV in the second, and that gain is counted. One that runs out of steps may have up to 50 meV left. The size correction (after Kumagai and Oba) uses a static permittivity of 24.", "A shallow level's depth isn't the hybrid's own, since the model takes its mass and permittivity from the study in r²SCAN."], "caution": "The crystal's structure or ground state is in some doubt; see the notes after the results.", "structure": {"origin_choice": 2, "cell": {"a": 8.504}, "sites": [["W", "8a", 0.125, 0.125, 0.125], ["N", "16c", 0, 0, 0]], "relaxed_in": "r²SCAN", "starting_structure": "a calculated one from the Materials Project"}, "values": {"host_band_gap_eV": 1.38, "stable_charges": [1, 0], "transition_levels": [{"charges": "+1/0", "above_valence_band_eV": 1.38, "below_conduction_band_eV": 0.0, "kind": "shallow donor"}]}, "ground_state": {"method": "r²SCAN", "program": "our DFT code", "energy_above_hull_meV_per_atom": 166, "magnetic_order": "none"}, "notes_on_the_results": {"notes": ["VASP then ran HSE06 on two of the defect's structures and on the perfect cell, with the atoms held. Those are the states that were stable in r²SCAN or might become so, and the hybrid hasn't tested any other charge. The valence-band top is the perfect cell's highest level, moved by r²SCAN's step from its k-point to the true top, and the gap of 1.4 eV is HSE06's by our DFT code. These values leave out spin–orbit coupling, which narrows the ground state's gap by 0.05 eV.", "As the Fermi level rises through the gap, the defect's charge goes from +1 to 0. (+1/0) is shallow: no deeper state of its electron was found, and a hydrogen-like model with a calculated band mass of 0.23 free-electron masses binds it by under 0.01 eV. No negative state was found to be stable in the gap.", "Counting from the valence-band top, the study from r²SCAN's energies, in the same gap, has (+1/0) shallow, under 0.01 eV from the conduction-band bottom by a hydrogen-like model.", "At a charge of +1, its 2 nearest W (at first 1.84 Å away) move about 0.2 Å inwards.", "The remaining notes are on the crystal's structure and ground state.", "The crystal's relaxation moved far from the starting structure.", "The crystal's relaxation began in space group I-42d with 6 atoms in the primitive cell, and ended within 0.03 Å of the higher symmetry of space group Fd-3m.", "Another structure of this formula, one from the Materials Project in space group P6_3/mmc, lies 59 meV per atom below the crystal.", "At its size, the gap in r²SCAN is typically 20 to 40% too narrow, by our tests, and can be under half the real one."]}, "run_times": {"this_property": ["Our DFT code, r²SCAN single point (6 atoms, 6×6×6 k-mesh): 8 s on 4 vCPUs (AMD EPYC).", "Our DFT code, HSE06 single point with band energies (6 atoms, 5×5×5 k-mesh, bands at 1 k-point): 33 s on 16 vCPUs (AMD EPYC).", "Our DFT code, HSE06 single point (6 atoms, 5×5×5 k-mesh): 28 s on 16 vCPUs (AMD EPYC).", "Our DFT code, r²SCAN single point with band energies (6 atoms, 5×5×5 k-mesh, bands at 4 k-points): 5 s on 4 vCPUs (AMD EPYC).", "Our DFT code, r²SCAN DFPT Γ-point phonons, permittivity and Born charges with their ground state (6 atoms, 5×5×5 k-mesh, 8×8×8 k-mesh for the density and further k-points of its own for the field's response): 36 s on 16 vCPUs (AMD EPYC).", "pydefect, finite-size charge corrections, 10 runs: 2 to 3 s each on 4 vCPUs, summing to 21 s.", "Its runs, timed or not, include those on the perfect crystal, and the semilocal search for the defect's structures."]}}